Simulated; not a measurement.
{"formula": "Mg2TiO4", "space_group": "P4_122", "property": "lattice thermal conductivity", "of": {"temperature_K": 600}, "method": {"name": "the phonons' Boltzmann equation with three-phonon, four-phonon and isotope scattering, and wave-like tunnelling between branches, on forces from r²SCAN", "program": "The DFT code, phono3py 4.13 and FourPhonon 1.3, with our own scripts for the force constants", "known_error": "In our test of r²SCAN near 300 K on 7 crystals with such strongly damped phonons, it was typically a factor of 1.4 from the measured value, and mostly too low."}, "notes": ["The crystal is taken as perfectly ordered, and any mixing of its elements on one kind of site, as in a solid solution, would usually lower the conductivity, and greatly if their masses differ widely.", "The conductivity is a mean over directions, for the perfect lattice as it is at 0 K, whether or not that survives to this temperature.", "The force constants were fitted to the forces in 50 randomly displaced supercells, with Born charges found by perturbation theory with r²SCAN.", "The strongest bonds set the cubic forces' share, which says little of a loosely held atom.", "The carriers' medians are weighted by the heat that each mode carries, and that of the free path needn't be the product of the other two. These medians follow whichever modes still carry the heat, so more scattering can raise them.", "Branches are counted from the lowest at each wavevector.", "The phonons' mesh has 245 wavevectors, and a listed mode's share of the heat is that of all its equivalent wavevectors together. The modes nearest Γ also stand for the longer waves that the mesh misses, so their shares, and those of the lowest frequencies, depend on the mesh.", "Tunnelling between branches is in the conductivity, and is left out of the shares of the heat and of the medians. Tunnelling isn't calculated again for any figure in grains, with one isotope or without four-phonon scattering.", "The grains' walls are taken to scatter every phonon.", "Wavevectors q are in the reciprocal axes of the conventional cell.", "The remaining notes are on the crystal's structure and ground state.", "In a wide-gap oxide of Ti, V, Nb, Ta, Mo or W, the gap in r²SCAN is typically 0 to 15% below the measured edge of absorption, by our tests."], "caution": "Some of these results are doubtful; see the notes after them.", "structure": {"cell": {"a": 5.978, "c": 8.395}, "sites": [["Mg", "4a", 0, 0.2484, 0], ["Mg", "4c", 0.2521, 0.2521, 0.375], ["Ti", "4b", 0.5, 0.2365, 0], ["O", "8d", 0.0265, 0.2627, 0.7523], ["O", "8d", 0.2607, 0.4831, 0.9834]], "relaxed_in": "r²SCAN", "starting_structure": "a calculated one from the Materials Cloud three-dimensional crystals database, as copied in the data set Massive Atomic Diversity"}, "values": {"conductivity_W_per_m_K": 6.2, "conductivity_by_axis_W_per_m_K": {"a": 6.1, "b": 6.1, "c": 6.2}, "isotopically_pure_conductivity_W_per_m_K": 6.2, "conductivity_in_100_nm_grains_W_per_m_K": 4.4, "lattice_thermal_diffusivity_mm2_per_s": 1.7, "isochoric_heat_capacity_MJ_per_m3_K": 3.54, "heat_carriers": {"median_free_path_nm": 40, "median_speed_km_per_s": 4.9, "median_lifetime_ps": 6.9, "percent_of_heat_capacity_that_carries_half_the_heat": 0.34}, "frequency_below_which_heat_is_carried_cm-1": {"50%": 80, "90%": 158}, "percent_of_heat_by_frequency_cm-1": {"0 to 50": 21, "50 to 100": 46, "100 to 150": 22, "150 to 200": 4, "200 to 250": 2, "250 to 300": 1, "over 300": 4}, "percent_of_heat_by_branch": {"1": 25, "2": 38, "3": 23, "4": 3, "5": 1, "6": 2, "7 to 84": 9}, "modes_that_carry_the_most_heat": [{"branch": 2, "at": "q = (1/7, 0, 0)", "equivalent_wavevectors": 4, "frequency_cm-1": 44, "speed_km_per_s": 5.4, "lifetime_ps": 35, "percent_of_heat": 8.5}, {"branch": 3, "at": "q = (1/7, 0, 0)", "equivalent_wavevectors": 4, "frequency_cm-1": 71, "speed_km_per_s": 8.7, "lifetime_ps": 11, "percent_of_heat": 6.8}, {"branch": 3, "at": "q = (1/7, 0, 1/5)", "equivalent_wavevectors": 8, "frequency_cm-1": 101, "speed_km_per_s": 8.6, "lifetime_ps": 5.5, "percent_of_heat": 5.9}, {"branch": 2, "at": "q = (1/7, 1/7, 1/5)", "equivalent_wavevectors": 8, "frequency_cm-1": 74, "speed_km_per_s": 5.2, "lifetime_ps": 12, "percent_of_heat": 4.1}, {"branch": 2, "at": "q = (1/7, 0, 1/5)", "equivalent_wavevectors": 8, "frequency_cm-1": 52, "speed_km_per_s": 4.7, "lifetime_ps": 12, "percent_of_heat": 3.8}, {"branch": 2, "at": "q = (0, 0, 1/5)", "equivalent_wavevectors": 2, "frequency_cm-1": 43, "speed_km_per_s": 5.3, "lifetime_ps": 31, "percent_of_heat": 3.7}, {"branch": 1, "at": "q = (0, 0, 1/5)", "equivalent_wavevectors": 2, "frequency_cm-1": 42, "speed_km_per_s": 5.2, "lifetime_ps": 29, "percent_of_heat": 3.4}, {"branch": 2, "at": "q = (1/7, 1/7, 0)", "equivalent_wavevectors": 4, "frequency_cm-1": 61, "speed_km_per_s": 5.0, "lifetime_ps": 18, "percent_of_heat": 3.2}], "heat_capacity_weighted_anharmonic_linewidth_percent_of_frequency": 4.0, "cubic_forces_at_classical_thermal_displacements_percent_of_harmonic": 21, "four_phonon_percent_of_heat_carrying_phonons_scattering": 7, "tunnelling_percent_of_conductivity": 19}, "ground_state": {"method": "r²SCAN", "program": "dft", "energy_above_hull_meV_per_atom": 5, "magnetic_order": "none"}, "notes_on_the_results": {"notes": ["The conductivity would be 6% higher without four-phonon scattering, and unchanged in the relaxation-time approximation.", "Our own correction for the longest sound waves, which phono3py's mesh samples poorly, gives 17% of the conductivity.", "At 600 K its phonons are strongly damped. Heat then also shifts their frequencies, which is left out, and can change the value by a third or more.", "A separate calculation of its harmonic spectrum, by frozen waves, found no imaginary mode at its own wavevectors."]}, "run_times": {"this_property": ["Drawing of randomly displaced supercells: 2 s on 4 vCPUs (AMD EPYC).", "r²SCAN single point, 54 runs: from 9 s (84 atoms, 4 k-points) to 81 s (140 atoms, 6 k-points) on 16 vCPUs, summing to 26 min.", "r²SCAN DFPT permittivity and Born charges with their ground state (28 atoms, 36 k-points): 3.6 min on 16 vCPUs (Intel Xeon).", "phono3py and FourPhonon, phonon Boltzmann transport with three-phonon scattering and randomly sampled four-phonon processes, after a fit of force constants to given forces (28 atoms, 245 three-phonon q-points): 4.6 min on 16 vCPUs (Intel Xeon).", "Together these used 9.1 vCPU-hours."]}}